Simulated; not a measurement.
{"formula": "NH4BPO4F", "space_group": "P2_13", "property": "orbital make-up of the electronic states", "method": {"name": "r²SCAN, with Löwdin's projections of the states", "program": "our DFT code", "known_error": "In our tests on 61 crystals, our DFT code and VASP agreed within 0.05 eV on a centre and 1 point on a share nine times in ten, but another choice of orbitals often changes a share by 10 to 60% of itself, and typically moves a centre by 0.1 eV, or by 0.3 for an early metal's d and 0.7 for a metal's p."}, "notes": ["Our DFT code projects the states on free atoms' orbitals, made orthogonal by Löwdin's method, and our own script averages over energy, so counts and shares are approximate.", "A shell's centre is the mean energy of the middle 80% of its filled states, over all its element's atoms, and its marks are the means around their 10% and 90% points. Its count includes its share of the bonds, so a formally empty shell has one too.", "What a shell has below the lowest energy that is counted, as in the 2s bands of N, O and F, is left out, so its count can be short.", "Energies are from the valence-band top, and states are counted down to −12 eV. A shell may have gaps between its marks, so its centre is a mean and needn't be a level. Weight in a distant band can pull a mark far out, and the centre too.", "The shares of the highest filled and the lowest empty state are means over any states that are degenerate with them. Those within 0.3 eV can differ, since a flatter band nearby can outweigh that state.", "The remaining notes are on the crystal's structure and ground state.", "The gap in r²SCAN is typically 20 to 30% too narrow, by our tests."], "caution": "Some of these results are doubtful; see the notes after them.", "values": {"filled_shells": {"N 2p": {"electrons_per_atom": 4.2, "centre_eV": -6.57, "lower_mark_eV": -6.7, "upper_mark_eV": -5.7}, "H 1s": {"electrons_per_atom": 0.4, "centre_eV": -6.59, "lower_mark_eV": -6.7, "upper_mark_eV": -6.1}, "B 2p": {"electrons_per_atom": 1.0, "centre_eV": -6.01, "lower_mark_eV": -8.7, "upper_mark_eV": -3.3}, "P 3p": {"electrons_per_atom": 1.1, "centre_eV": -4.99, "lower_mark_eV": -8.2, "upper_mark_eV": -1.8}, "O 2p": {"electrons_per_atom": 5.0, "centre_eV": -2.54, "lower_mark_eV": -7.3, "upper_mark_eV": -0.2}, "F 2p": {"electrons_per_atom": 5.6, "centre_eV": -3.28, "lower_mark_eV": -5.8, "upper_mark_eV": -1.3}}, "shares_within_0.3_eV_of_the_valence_band_top_percent": {"O 2p": 95, "N 2p": 1, "P 3p": 1, "F 2p": 1, "the rest": 2}, "shares_within_0.3_eV_of_the_conduction_band_bottom_percent": {"H 1s": 41, "P 3p": 3, "O 2p": 2, "B 2p": 2, "the rest": 51}, "shares_of_the_highest_filled_state_percent": {"O 2p": 96, "N 2p": 2, "the rest": 2}, "shares_of_the_lowest_empty_state_percent": {"H 1s": 42, "P 3p": 2, "O 2p": 2, "B 2p": 1, "the rest": 52}}, "structure": {"cell": {"a": 7.619}, "sites": [["N", "4a", 0.1187, 0.1187, 0.1187], ["H", "4a", 0.1959, 0.1959, 0.1959], ["H", "12b", -0.0104, 0.151, 0.1424], ["B", "4a", 0.3828, 0.3828, 0.3828], ["P", "4a", 0.8524, 0.8524, 0.8524], ["O", "4a", 0.7391, 0.7391, 0.7391], ["O", "12b", 0.0475, 0.7949, 0.8643], ["F", "4a", 0.4888, 0.4888, 0.4888]], "relaxed_in": "r²SCAN", "starting_structure": "a measured one from the Crystallography Open Database"}, "ground_state": {"method": "r²SCAN", "program": "our DFT code", "energy_above_hull_meV_per_atom": 0, "magnetic_order": "none"}, "notes_on_the_results": {"notes": ["The rest of the states lies in shells that aren't named, such as most elements' outer s, or in no orbital, as between the atoms. At the conduction-band bottom it is so large that the named shells are a poor description."]}, "run_times": {"this_property": ["Our DFT code, r²SCAN single point with density of states (48 atoms, 4×4×4 k-mesh, 8×8×8 k-mesh for the density of states): 55 s on 16 vCPUs (AMD EPYC)."]}}